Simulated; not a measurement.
{"formula": "SrB2Se4", "space_group": "Cc", "property": "relaxed structure and formation energy", "method": {"name": "r²SCAN", "program": "dft", "known_error": "On compounds other than oxides and halides in our tests, it missed measured formation enthalpies by 0.06 eV per atom and volumes by 1.6% on average. Its competing phases and elements may have used any of our builds. Put on one zero, their energies agreed within 0.13 meV per atom in nine of ten, but about one magnetic run in fifty ended in another state."}, "notes": ["A learned potential took the relaxation's first steps, and DFT finished it. No distortion of lower symmetry was looked for, except any that an order of spins or orbitals brings, so the crystal may be unstable against one.", "The hull is built from a list of measured and predicted phases of these elements, in the same method. Most of those were relaxed by a learned potential and then loosely by DFT, which in a few left the potential's cell as it was.", "A label such as B1 counts that element's sites, in the structure's order.", "The gap in r²SCAN is typically 20 to 30% too narrow, by our tests."], "values": {"formation_energy_eV_per_atom": -0.795, "energy_above_hull_meV_per_atom": 35, "cohesive_energy_eV_per_atom": 4.27, "band_gap_eV": 2.51, "gap_is_direct": false, "least_direct_gap_eV": 2.74, "density_g_per_cm3": 4.27, "volume_Å3_per_atom": 23.6, "magnetic_order": "none", "dimensions_of_bonding": 3, "is_polar": true, "nearest_neighbours_Å": {"B–Se": 1.92, "Sr–Se": 3.19}, "neighbours": {"Sr": "8 Se at 3.19 to 3.66 Å [1 more Se at 4.12 Å]", "B1": "4 Se at 2.04 to 2.08 Å", "B2": "3 Se (1 at 1.92, 1 at 1.93 and 1 at 1.95 Å)", "Se1": "1 B at 1.92 Å and 3 Sr (1 at 3.19, 1 at 3.36 and 1 at 3.66 Å)", "Se2 and Se4": "2 B at 1.95 to 2.07 Å (103 to 105° apart) and 2 Sr at 3.28 to 3.39 Å", "Se3": "2 B at 1.93 and 2.08 Å (115° apart) and 1 Sr at 3.39 Å"}, "shortest_distances_of_other_pairs_Å": {"Sr–B": 3.46}, "lowest_mixture_of_other_formulas": [{"formula": "BSe2", "space_group": "P2_1/c", "share_of_atoms": 0.429, "formation_energy_eV_per_atom": -0.194, "structure_is_from": "the Materials Project"}, {"formula": "BSe", "space_group": "C2/m", "share_of_atoms": 0.286, "formation_energy_eV_per_atom": -0.238, "structure_is_from": "our own calculations"}, {"formula": "SrSe", "space_group": "Fm-3m", "share_of_atoms": 0.286, "formation_energy_eV_per_atom": -2.376, "structure_is_from": "the Materials Project"}], "energy_above_that_mixture_meV_per_atom": 35}, "structure": {"cell": {"a": 6.882, "b": 16.039, "c": 6.402, "beta": 110.77}, "sites": [["Sr", "4a", 0, 0.1579, 0], ["B", "4a", 0.0813, 0.4809, 0.8848], ["B", "4a", 0.3051, 0.1376, 0.5591], ["Se", "4a", 0.0969, 0.2232, 0.4978], ["Se", "4a", 0.2732, 0.4929, 0.7064], ["Se", "4a", 0.3168, 0.0556, 0.7849], ["Se", "4a", 0.4714, 0.1403, 0.3676]], "relaxed_in": "r²SCAN", "before_relaxation": {"source": "a calculated one from the Open Quantum Materials Database", "space_group": "Cc", "cell": {"a": 6.93, "b": 16.137, "c": 6.43, "beta": 110.9}, "sites": [["Sr", "4a", 0, 0.1574, 0], ["B", "4a", 0.0822, 0.4807, 0.8801], ["B", "4a", 0.3081, 0.1377, 0.5556], ["Se", "4a", 0.1011, 0.224, 0.4956], ["Se", "4a", 0.2747, 0.4937, 0.7028], ["Se", "4a", 0.3183, 0.0556, 0.7813], ["Se", "4a", 0.4714, 0.1403, 0.3608]]}}, "notes_on_the_results": {"notes": ["Through its 8 Se, Sr shares edges with 2 Sr and 4 B, and corners with 6 Sr and 5 B. Through its 4 Se, B1 shares an edge with 1 Sr, and corners with 5 Sr and 4 B (B–Se–B 103 to 115°). Through its 3 Se, B2 shares edges with 3 Sr, and corners with 2 B (B–Se–B 103 to 115°).", "The formation energy is relative to fcc Sr (ferromagnetic in r²SCAN, unlike the real metal; the moments lower that metal by about 8 meV per Sr atom), α-rhombohedral B and trigonal Se.", "Another structure of this formula, one from our own calculations in space group Cccm, lies 26 meV per atom below the crystal. That structure has a formation energy of −0.822 eV per atom and 22.8 Å³ per atom, and is listed with 14 atoms in its primitive cell. On its own mesh of k-points, that structure's gap is 2.0 eV in r²SCAN.", "No moments survive from a start with parallel spins.", "The band gap is indirect, from the zone-boundary point k = (0, 1, 0) to a point near k = (0.44, 0, −0.44). The least direct gap lies at a point near k = (0.45, 0, −0.54). Here k is in the reciprocal axes of the conventional cell."]}, "run_times": {"relaxation_and_ground_state": ["The learned potential PET-MAD, first guess at the structure, which DFT may not use (14 atoms): 14 s on 4 vCPUs (AMD EPYC).", "r²SCAN single point, 2 runs (14 atoms): 23 s (120 k-points) and 34 s (32 k-points, spin-polarised) on 4 vCPUs (AMD EPYC).", "r²SCAN relaxation (14 atoms, 32 k-points, 6 steps): 14 s on 16 vCPUs (AMD EPYC).", "r²SCAN single point with band energies, 2 runs (14 atoms, 32 k-points): 13 s (bands at 39 k-points) and 16 s (bands at 68 k-points) on 16 vCPUs (AMD EPYC).", "r²SCAN single point with band energies (14 atoms, 32 k-points, bands at 30 k-points): 34 s on 4 vCPUs (AMD EPYC).", "Together these used 18 vCPU-minutes."]}}